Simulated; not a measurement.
{"formula": "Ag4Zn5Ga2", "space_group": "C2/m", "property": "electric field gradients and quadrupole couplings", "method": {"name": "r²SCAN", "program": "dft", "known_error": "In our tests on 74 crystals, 83 quadrupole couplings of various elements lay typically 10% from the measured ones, and within 25% four times in five, though small ones can be far off."}, "notes": ["The gradients are for atoms at rest. Vzz is the tensor's principal value of largest size. A coupling is the size of eQVzz/h, for the isotope's tabulated quadrupole moment Q (Stone, IAEA, INDC(NDS)-0833, 2021). A site's number counts its element's sites in the structure's order."], "caution": "Some of these results are doubtful; see the notes after them.", "values": {"sites": {"Ag1": {"Vzz_1e21_V_per_m2": -1.37, "asymmetry": 0.76}, "Ag2": {"Vzz_1e21_V_per_m2": -1.85, "asymmetry": 0.26}, "Zn1": {"Vzz_1e21_V_per_m2": -2.91, "asymmetry": 0.27, "isotope": "67Zn", "quadrupole_coupling_size_MHz": 8.59, "highest_NQR_line_MHz": 2.54}, "Zn2": {"Vzz_1e21_V_per_m2": -3.43, "asymmetry": 0.45, "isotope": "67Zn", "quadrupole_coupling_size_MHz": 10.1, "highest_NQR_line_MHz": 2.93}, "Zn3": {"Vzz_1e21_V_per_m2": -1.65, "asymmetry": 0.62, "isotope": "67Zn", "quadrupole_coupling_size_MHz": 4.88, "highest_NQR_line_MHz": 1.37}, "Ga": {"Vzz_1e21_V_per_m2": -5.02, "asymmetry": 0.97, "Vzz_axis": "at 33° to its shortest bond (to Zn)", "isotope": "69Ga", "quadrupole_coupling_size_MHz": 20.8, "highest_NQR_line_MHz": 11.9}}}, "structure": {"cell": {"a": 18.415, "b": 2.925, "c": 6.653, "beta": 93.24}, "sites": [["Ag", "4i", 0.0916, 0, 0.6866], ["Ag", "4i", 0.4549, 0, 0.6701], ["Zn", "2a", 0, 0, 0], ["Zn", "4i", 0.3152, 0, 0.5388], ["Zn", "4i", 0.3691, 0, 0.9706], ["Ga", "4i", 0.2307, 0, 0.8262]], "relaxed_in": "r²SCAN", "starting_structure": "a calculated one from the Alexandria database"}, "ground_state": {"method": "r²SCAN", "program": "dft", "energy_above_hull_meV_per_atom": 69, "magnetic_order": "none"}, "notes_on_the_results": {"notes": ["By Löwdin's projections, Ga's p orbital along the axis of Vzz holds 1.13 electrons, and the two across it 0.84 each on average. These counts move charge from anions to cations, so they compare only between sites with like neighbours, and to about 0.03 electron. In our tests such counts followed large changes of a gradient, but not always those of about 10%.", "At Ag1, Ag2, Zn1, Zn2 and Zn3, a coarser mesh of k-points may change the gradient by up to a quarter, or by 0.04 × 10²¹ V/m² where it is small.", "Where the asymmetry is near 1, Vzz's sign and axis say little."]}, "run_times": {"this_property": ["r²SCAN single point with electric field gradients, 2 runs (11 atoms): 20 s (560 k-points) and 54 s (1,152 k-points) on 16 vCPUs (Intel Xeon).", "r²SCAN single point (11 atoms, 560 k-points): 31 s on 16 vCPUs (Intel Xeon).", "Together these used 28 vCPU-minutes."]}}